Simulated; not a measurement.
{"what": "Decomposition of SiFI3 in the gas", "formula": "SiFI3", "about": "The first step by which one uncharged molecule falls into two, in the gas, which competes with atomic layer deposition. Routes of several steps, chains of radicals, reactions between molecules and those on surfaces weren't searched, and any of them can be far faster. The molecule is a precursor, a co-reactant or a possible by-product of a cycle that deposits a conductor, and may never have been made. Formulas show which atoms are joined, and no multiple bonds.", "method": {"program": "Our DFT code, in Gaussian basis sets, with all electrons and scalar relativity (X2C), but for the values that are marked as in plane waves.", "search": "The learned potential OrbMol-v2 searched each species' shapes, conformers and spins. It also ranked the breaking of every bond outside a ring, and the usual eliminations, in which an atom or group moves through a ring of up to six to another that then leaves. It sought the saddles of up to six with low products. DFT followed the loss of each ligand from a metal, and what the potential found likeliest of the rest. Retro-ene steps, those that break two bonds of a ring, and most within one alkyl group weren't searched.", "structures": "The lowest few forms of each low spin, and the saddles, were relaxed in PBE0-D3(BJ), which also gave the harmonic vibrations. That used x2c-TZVPPall on C and H, and the energies' basis on other atoms.", "energies": "Single points on those structures, each with a search for lower electronic states, in x2c-TZVPPall (quadruple zeta from K on) with added diffuse functions, and with no counterpoise correction. Open shells are unrestricted, and so is a singlet where that lowers it. Each species has the spin that is lowest in ωB97M-V, which is the main method, and a saddle has the molecule's. ωB97M(2) is a double hybrid, which can fail badly for a partly filled d shell.", "CCSD(T)": "On restricted Hartree–Fock orbitals, in x2c-TZVPPall, plus MP2's change on going to x2c-QZVPPall with added diffuse functions. Hf to Hg instead have cc-pwCVTZ-PP and cc-pwCVQZ-PP, with core potentials. The valence is correlated, with any shells just under it. It isn't extrapolated to a complete basis.", "ωB97M-V in PySCF": "A repeat in a second code, PySCF, on the same structures, in def2-TZVPPD, which has core potentials beyond Kr and otherwise no relativity.", "plane_waves": "Four functionals that are used on metals' surfaces are shown for comparison, and enter no rate. They are PAW single points on the same structures and spins, with 10 Å or more between periodic images, and cutoffs centred on 510 or 570 eV. RPBE has no dispersion, and optB88-vdW is close kin to rev-vdW-DF2, so their agreement shows little.", "thermal_terms": "An ideal gas of rigid rotors with unscaled harmonic vibrations, in one conformer. The entropy of modes under about 100 cm⁻¹ is damped by Grimme's formula. All the methods share these terms, and the spin–orbit shift.", "charges_and_bond_orders": "Intrinsic charges come from our DFT code's own form of intrinsic atomic orbitals, and bond orders are Wiberg–Mayer indices in similar orbitals.", "rates": "A channel with a saddle has transition-state theory's rate, with no tunnelling. One without is a rough ceiling, as no path was calculated: the equilibrium constant, times the rate at which its products would rejoin at every collision of hard spheres 5 Å across. That ceiling and kT/h cap every channel. A barrier to rejoining, a change of spin or the need to line up can make the real rate lower by powers of ten. Each is then slowed to 100 Pa of N2 by Lindemann and Hinshelwood's formula, with strong collisions and harmonic states. They're forward rates alone, and an error of 10 kJ/mol changes one 8-fold at 300 °C. The shared entropies' error can be tenfold too, and isn't in the spread."}, "check_against_measurements": "On 36 measured main-group bond enthalpies (nearly all to H, halogens or alkyls, and none of them to Ga or In), ωB97M-V is off by a mean of 10 kJ/mol (3.1%), and passes the marks that were set beforehand. A check on 9 measured activation energies (of β-hydride elimination from alkyls of B, Al and Ga, and of the decay of SiH4, Si2H6 and GeH4) missed its marks, as only 5 gave a saddle in PBE0. With ωB97M-V added for such saddles, 9 of the same cases give one, and ωB97M-V is off by a mean of 10 kJ/mol (6.3%), and most on Si2H6, whose saddle lies under its products. Its changes between like molecules are 83% off, and too few are clear for a verdict. Against 5 measured rates of silanes' and aluminium alkyls' eliminations at high pressure, the rates were off by a mean factor of 18.1 in ωB97M-V, 19.8 in PBE0-D3(BJ) and 86.0 in r²SCAN-D4. As free-energy barriers, in ωB97M-V, 8 differences between them of over 0.2 eV (0.68 on average) were 29% off, and 100% had the right sign. So ωB97M-V missed our pass mark (tenfold, with differences under 50% off and 85% right in sign). No transition metal's rate was checked, nor the slowing at low pressure.", "searched": {"starts_of_the_molecule": 16, "channels_ranked_by_the_learned_potential": 4, "saddles_sought": 1, "saddles_that_it_found": 1}, "doubts": ["Some of these results are doubtful; see the notes after them."], "channels": [{"reaction": "SiFI3 → SiFI2 + I", "how": "a covalent bond breaks", "products_less_the_molecule": {"enthalpy_at_298_K_kJ_per_mol": {"ωB97M-V": 282.0, "PBE0-D3(BJ)": 281.6, "r²SCAN-D4": 273.1, "ωB97M(2)": 293.5, "CCSD(T)": 289.8, "ωB97M-V in PySCF": 281.9}, "agreement": "They agree on its sign, and span 20 kJ/mol, or 7% of ωB97M-V's.", "the_same_in_plane_waves": {"rev-vdW-DF2": 269.0, "r²SCAN+rVV10": 276.2, "optB88-vdW": 265.9, "RPBE": 241.3}, "spin–orbit_shift_within_those_kJ_per_mol (self-consistent two-component PBE0's)": -31.8, "PBE0-D3(BJ)_entropy_at_298_K_and_1_bar_J_per_mol_K": 150}, "ceiling_on_the_forward_rate_at_300_°C": {"log10_per_s_in_100_Pa_of_N2": {"ωB97M-V": -10.3, "PBE0-D3(BJ)": -10.2, "r²SCAN-D4": -9.6, "ωB97M(2)": -11.2, "CCSD(T)": -10.9}, "in_ωB97M-V": {"at_high_pressure": {"log10_per_s": -8.2, "Arrhenius_energy_kJ_per_mol": 282, "log10_of_the_prefactor_per_s": 17.5}, "log10_of_the_share_of_10_Pa_of_this_reactant_that_this_step_alone_would_split_at_equilibrium": -6.9}}}, {"reaction": "SiFI3 → SiFI + I2", "how": "I and I join and leave the same Si", "products_less_the_molecule": {"enthalpy_at_298_K_kJ_per_mol": {"ωB97M-V": 272.2, "PBE0-D3(BJ)": 291.3, "r²SCAN-D4": 296.2, "ωB97M(2)": 282.2, "CCSD(T)": 283.8, "ωB97M-V in PySCF": 276.6}, "agreement": "They agree on its sign, and span 24 kJ/mol, or 9% of ωB97M-V's.", "the_same_in_plane_waves": {"rev-vdW-DF2": 250.4, "r²SCAN+rVV10": 298.3, "optB88-vdW": 248.2, "RPBE": 232.7}, "spin–orbit_shift_within_those_kJ_per_mol (self-consistent two-component PBE0's)": -2.9, "PBE0-D3(BJ)_entropy_at_298_K_and_1_bar_J_per_mol_K": 168}, "saddle": {"notes": "It's the lowest of 32 tries with the learned potential, refined in PBE0-D3(BJ). It was followed downhill to both sides in PBE0-D3(BJ).", "over_the_molecule": {"enthalpy_at_298_K_kJ_per_mol": {"ωB97M-V": 311.8, "PBE0-D3(BJ)": 293.4, "r²SCAN-D4": 284.9, "ωB97M(2)": 327.5}, "agreement": "They agree on its sign, and span 43 kJ/mol, or 14% of ωB97M-V's.", "the_same_in_plane_waves": {"rev-vdW-DF2": 266.6, "r²SCAN+rVV10": 283.7, "optB88-vdW": 263.3, "RPBE": 263.0}, "spin–orbit_shift_within_those_kJ_per_mol (self-consistent two-component PBE0's)": -9.2, "PBE0-D3(BJ)_entropy_at_298_K_and_1_bar_J_per_mol_K": 19}, "in_PBE0-D3(BJ)": {"imaginary_wavenumber_cm⁻¹": 138, "breaking": [{"bond": "Si–I", "length_Å": 2.593, "PBE0_order": 0.81}, {"bond": "Si–I", "length_Å": 3.121, "PBE0_order": 0.28}], "forming": [{"bond": "I–I", "length_Å": 3.194, "PBE0_order": 0.4}], "atoms_Å": "F 0.000 0.000 0.000; Si -1.211 -0.645 0.807; I -3.258 -0.924 -0.525; I -0.049 -3.289 -0.377; I -0.532 -2.351 2.638"}}, "forward_rate_at_300_°C": {"log10_per_s_in_100_Pa_of_N2": {"ωB97M-V": -14.5, "PBE0-D3(BJ)": -12.8, "r²SCAN-D4": -12.1, "ωB97M(2)": -15.9}, "in_ωB97M-V": {"at_high_pressure": {"log10_per_s": -14.5, "Arrhenius_energy_kJ_per_mol": 314, "log10_of_the_prefactor_per_s": 14.1}, "log10_of_the_share_of_10_Pa_of_this_reactant_that_this_step_alone_would_split_at_equilibrium": -5.9}}}], "these_channels_together": {"conditions": "10 Pa of the vapour in 100 Pa of N2. In ωB97M-V at 300 °C the fastest is SiFI3 → SiFI2 + I, which has only a ceiling. It's for single molecules, with no oligomer counted.", "fastest_of_them_at_300_°C": "the same in every method", "log10_of_the_ceiling_on_the_forward_rate_per_s": {"100 °C": {"ωB97M-V": -23.0, "PBE0-D3(BJ)": -23.0, "r²SCAN-D4": -21.9, "ωB97M(2)": -24.5, "CCSD(T)": -24.0}, "200 °C": {"ωB97M-V": -15.2, "PBE0-D3(BJ)": -15.2, "r²SCAN-D4": -14.3, "ωB97M(2)": -16.4, "CCSD(T)": -16.0}, "300 °C": {"ωB97M-V": -10.3, "PBE0-D3(BJ)": -10.2, "r²SCAN-D4": -9.5, "ωB97M(2)": -11.2, "CCSD(T)": -10.9}, "400 °C": {"ωB97M-V": -6.9, "PBE0-D3(BJ)": -6.8, "r²SCAN-D4": -6.3, "ωB97M(2)": -7.6, "CCSD(T)": -7.4}}, "spread_across_methods_in_powers_of_ten": {"100 °C": 2.6, "200 °C": 2.0, "300 °C": 1.6, "400 °C": 1.4}, "°C_at_which_the_ceiling_on_the_forward_rate_reaches_0.01_per_s": {"ωB97M-V": 635, "PBE0-D3(BJ)": 635, "r²SCAN-D4": 610, "ωB97M(2)": 675, "CCSD(T)": 665}, "°C_at_which_SiFI3 → SiFI2 + I_alone_would_split_1%_of_10_Pa_of_its_reactant_at_equilibrium": {"ωB97M-V": 645, "PBE0-D3(BJ)": 645, "r²SCAN-D4": 615, "ωB97M(2)": 685, "CCSD(T)": 670}}, "species": [{"species": "SiFI3", "spin_in_ωB97M-V": "singlet", "in_PBE0-D3(BJ)": {"bond_lengths_Å": {"Si–F": [1.59], "Si–I": [2.42]}, "dipole_moment_D": 0.9, "highest_filled_level_eV": -7.8, "orbital_gap_eV": 5.58, "zero_point_energy_kJ_per_mol": 16.0, "entropy_at_298_K_J_per_mol_K": 388, "atoms_Å": "F 0.000 0.000 0.000; Si -0.868 -1.289 0.320; I -3.141 -0.823 -0.351; I 0.065 -3.125 -0.941; I -0.723 -1.694 2.697"}}, {"species": "SiFI2", "spin_in_ωB97M-V": "doublet", "in_PBE0-D3(BJ)": {"bond_lengths_Å": {"Si–F": [1.6], "Si–I": [2.44]}, "atoms_Å": "F 0.000 0.000 0.000; Si -1.539 -0.374 0.197; I -1.653 -2.316 1.673; I -2.490 -0.808 -2.009"}}, {"species": "I", "spin_in_ωB97M-V": "doublet"}, {"species": "SiFI", "spin_in_ωB97M-V": "singlet", "in_PBE0-D3(BJ)": {"bond_lengths_Å": {"Si–F": [1.6], "Si–I": [2.49]}, "atoms_Å": "F 0.000 0.000 0.000; Si 1.603 -0.031 0.057; I 2.068 -2.296 -0.856"}}, {"species": "I2", "spin_in_ωB97M-V": "singlet", "in_PBE0-D3(BJ)": {"bond_lengths_Å": {"I–I": [2.65]}, "atoms_Å": "I 0.000 0.000 0.000; I 1.816 1.906 -0.337"}}], "relaxed_again_in_plane_waves": {"method": "From the same search, relaxed in rev-vdW-DF2 with the spin held, and with vibrations by finite differences. Its entropy is harmonic, at 1 bar, with softer modes raised to 50 cm⁻¹.", "species": [{"species": "SiFI3", "in_rev-vdW-DF2": {"spin": "singlet", "entropy_at_298_K_J_per_mol_K": 398, "wavenumbers_cm⁻¹_(imaginary_as_negative)": "69 69 111 182 183 229 421 421 852"}}]}, "notes_on_the_results": {"doubts": ["CCSD(T)'s barrier of SiFI3 → SiFI + I2 isn't given, as its restricted orbitals can't hold opposed spins.", "In ωB97M-V, the saddle of SiFI3 → SiFI + I2 is a mixture of spins (⟨S²⟩ is 1.00, against 0.00 for a pure singlet), and its energy isn't corrected for that.", "CCSD(T) is unsure for the saddle of SiFI3 → SiFI + I2, whose T1 diagnostic is 0.095.", "Our DFT code warned of the saddle of SiFI3 → SiFI + I2 in CCSD(T) (failed full ci check), so that method's value is less sure."]}, "run_times": ["search over shapes, conformers and spins, with the learned potential OrbMol-v2, 4 runs (2 to 5 atoms): 8 to 14 s each on 4 vCPUs (AMD EPYC, Intel Xeon).", "rev-vdW-DF2 relaxations and vibrations in plane waves, in our DFT code (5 atoms): 424 s on 8 vCPUs (AMD EPYC).", "single points in four functionals in plane waves, in our DFT code, 8 runs (1 to 5 atoms): 76 to 569 s each on 8 vCPUs (AMD EPYC).", "PBE0-D3(BJ) relaxations and vibrations, in our DFT code, 5 runs (1 to 5 atoms): 8 to 561 s each on 4 vCPUs (AMD EPYC).", "single points in four functionals, with PBE0's charges and bond orders, in our DFT code, 6 runs (1 to 5 atoms): 8 to 323 s each on 4 vCPUs (AMD EPYC).", "survey of the ways to fall apart, with the learned potential OrbMol-v2 (5 atoms): 31 s on 4 vCPUs (AMD EPYC).", "PBE0 single points without and with spin–orbit coupling, in our DFT code, 6 runs (1 to 5 atoms): 5 to 249 s each on 4 vCPUs (AMD EPYC).", "CCSD(T) in a triple-zeta basis, and MP2 in a quadruple-zeta one, in our DFT code, 2 runs (5 atoms): 33 to 138 s each on 16 vCPUs (AMD EPYC).", "CCSD(T) in a triple-zeta basis, and MP2 in a quadruple-zeta one, in our DFT code, 3 runs (2 to 4 atoms): 7 to 111 s each on 8 vCPUs (AMD EPYC).", "CCSD(T) in a triple-zeta basis, and MP2 in a quadruple-zeta one, in our DFT code (1 atoms): 5 s on 4 vCPUs (AMD EPYC).", "search for a saddle point, with the learned potential OrbMol-v2 (5 atoms): 89 s on 4 vCPUs (Intel Xeon).", "PBE0-D3(BJ) saddle search and vibrations, in our DFT code (5 atoms): 2,710 s on 4 vCPUs (AMD EPYC)."]}